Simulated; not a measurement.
{"formula": "C6H4AgNO2", "space_group": "P2_1/c", "property": "orbital make-up of the electronic states", "method": {"name": "r²SCAN+rVV10, with Löwdin's projections of the states", "program": "our DFT code", "known_error": "In our tests on 61 crystals, our DFT code and VASP agreed within 0.05 eV on a centre and 1 point on a share nine times in ten, but another choice of orbitals often changes a share by 10 to 60% of itself, and typically moves a centre by 0.1 eV, or by 0.3 for an early metal's d and 0.7 for a metal's p."}, "notes": ["Our DFT code projects the states on free atoms' orbitals, made orthogonal by Löwdin's method, and our own script averages over energy, so counts and shares are approximate.", "A shell's centre is the mean energy of the middle 80% of its filled states, over all its element's atoms, and its marks are the means around their 10% and 90% points. Its count includes its share of the bonds, so a formally empty shell has one too.", "Energies are from the valence-band top, and states are counted down to −12 eV. A shell may have gaps between its marks, so its centre is a mean and needn't be a level. Weight in a distant band can pull a mark far out, and the centre too.", "The shares of the highest filled and the lowest empty state are means over any states that are degenerate with them. Those within 0.3 eV can differ, since a flatter band nearby can outweigh that state.", "The rest of the states lies in shells that aren't named, such as most elements' outer s, or in no orbital, as between the atoms. Most metals' empty p shells aren't projected on, so their neighbours' counts and shares take in part of that weight.", "The remaining notes are on the crystal's structure and ground state.", "r²SCAN+rVV10 puts Cu's and Ag's filled d levels too high, so such a compound's gap is typically 0.6 to 1.1 eV too narrow, and can close."], "caution": "Some of these results are doubtful; see the notes after them.", "values": {"filled_shells": {"Ag 4d": {"electrons_per_atom": 9.8, "centre_eV": -2.14, "lower_mark_eV": -3.6, "upper_mark_eV": -0.9}, "C 2p": {"electrons_per_atom": 2.5, "centre_eV": -5.5, "lower_mark_eV": -9.8, "upper_mark_eV": -1.9}, "O 2p": {"electrons_per_atom": 4.7, "centre_eV": -3.53, "lower_mark_eV": -7.2, "upper_mark_eV": -0.9}, "N 2p": {"electrons_per_atom": 3.6, "centre_eV": -5.27, "lower_mark_eV": -10.3, "upper_mark_eV": -1.7}, "H 1s": {"electrons_per_atom": 0.7, "centre_eV": -6.45, "lower_mark_eV": -10.4, "upper_mark_eV": -3.9}}, "shares_within_0.3_eV_of_the_valence_band_top_percent": {"Ag 4d": 43, "O 2p": 25, "C 2p": 8, "N 2p": 8, "H 1s": 1, "the rest": 15}, "shares_within_0.3_eV_of_the_conduction_band_bottom_percent": {"C 2p": 60, "N 2p": 21, "O 2p": 10, "Ag 4d": 2, "the rest": 6}, "shares_of_the_highest_filled_state_percent": {"Ag 4d": 43, "O 2p": 20, "C 2p": 12, "N 2p": 8, "H 1s": 1, "the rest": 15}, "shares_of_the_lowest_empty_state_percent": {"C 2p": 61, "N 2p": 22, "O 2p": 9, "Ag 4d": 1, "the rest": 6}}, "structure": {"cell": {"a": 7.902, "b": 9.107, "c": 7.817, "beta": 94.86}, "sites": [["Ag", "4e", 0.2255, 0.17, 0.4363], ["C", "4e", 0.113, 0.6475, 0.8945], ["C", "4e", 0.1241, 0.7007, 0.4013], ["C", "4e", 0.2561, 0.635, 0.5024], ["C", "4e", 0.2722, 0.029, 0.0125], ["C", "4e", 0.3535, 0.6234, 0.082], ["C", "4e", 0.3716, 0.7258, 0.5961], ["O", "4e", 0.1991, 0.1, 0.8861], ["O", "4e", 0.3522, 0.0856, 0.1397], ["N", "4e", 0.2273, 0.5605, 0.9817], ["H", "4e", 0.0129, 0.5945, 0.8133], ["H", "4e", 0.0305, 0.6346, 0.3267], ["H", "4e", 0.4411, 0.5511, 0.1552], ["H", "4e", 0.4743, 0.6802, 0.6804]], "relaxed_in": "r²SCAN+rVV10", "starting_structure": "a measured one from the Crystallography Open Database"}, "ground_state": {"method": "r²SCAN+rVV10", "program": "our DFT code", "energy_above_hull_meV_per_atom": 268, "magnetic_order": "none"}, "notes_on_the_results": {"notes": ["What a shell has below the lowest energy that is counted, as in the 2s bands of N, O and F, is left out, so its count can be short. That limit may run through a band here, so the marks and centres of N 2p and H 1s may depend on it.", "The remaining notes are on the crystal's structure and ground state.", "Its volume ends 8% smaller and its cell's a ends 8% shorter than in the measured structure from which it began. The calculation leaves out thermal and zero-point expansion."]}, "run_times": {"this_property": ["Our DFT code, r²SCAN+rVV10 single point with density of states (56 atoms, 48 k-points, 294-point k-mesh for the density of states): 1.7 min on 16 vCPUs (AMD EPYC)."]}}